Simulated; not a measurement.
{"formula": "Sr2Pd3Bi", "space_group": "R-3m", "property": "electric field gradients and quadrupole couplings", "method": {"name": "r²SCAN", "program": "our DFT code", "known_error": "In our tests on 74 crystals, 83 quadrupole couplings of various elements lay typically 10% from the measured ones, and within 25% four times in five, though small ones can be far off."}, "notes": ["The gradients are for atoms at rest. Vzz is the tensor's principal value of largest size. A coupling is the size of eQVzz/h, for the isotope's tabulated quadrupole moment Q (Stone, IAEA, INDC(NDS)-0833, 2021, and for Bi arXiv:2503.19488). The gradients are calculated with harder PAW data than usual, which can change the gradients at elements other than Bi by about a tenth.", "Spin–orbit coupling is left out, which can move the gradients at and beside Bi. In our tests it moved some heavy elements' by next to nothing, and Bi's in Bi₂Se₃ by over half.", "The gradient at Pd is what is left of large parts that cancel. In our repeats of gradients over 0.3 × 10²¹ V/m² that passed our other checks, our DFT code's and VASP's sizes differed by over a quarter at 3 of 36 sites of Pd and 12 of 55 of Pt."], "caution": "Some of these results are doubtful; see the notes after them.", "structure": {"cell": {"a": 5.839, "c": 13.936}, "sites": [["Sr", "6c", 0, 0, 0.378], ["Pd", "9d", 0.5, 0, 0.5], ["Bi", "3a", 0, 0, 0]], "relaxed_in": "r²SCAN", "starting_structure": "a calculated one from the Alexandria database"}, "values": {"sites": {"Sr": {"Vzz_1e21_V_per_m2": 0.5, "asymmetry": 0.0, "isotope": "87Sr", "quadrupole_coupling_size_MHz": 3.66, "highest_NQR_line_MHz": 0.609}, "Pd": {"Vzz_1e21_V_per_m2": -7.6, "asymmetry": 0.34, "isotope": "105Pd", "quadrupole_coupling_size_MHz": 121, "highest_NQR_line_MHz": 35.6}, "Bi": {"Vzz_1e21_V_per_m2": 39.8, "asymmetry": 0.0, "Vzz_axis": "along c", "isotope": "209Bi", "quadrupole_coupling_size_MHz": 406, "highest_NQR_line_MHz": 67.7}}}, "ground_state": {"method": "r²SCAN", "program": "our DFT code", "energy_above_hull_meV_per_atom": 96, "magnetic_order": "none"}, "notes_on_the_results": {"notes": ["By Löwdin's projections, Bi's p orbital along the axis of Vzz holds 1.03 electrons, and the two across it 1.20 each on average. These counts move charge from anions to cations, so they compare only between sites with like neighbours, and to about 0.03 electron. In our tests an imbalance of under 0.2 electron followed the gradient poorly.", "At Sr and Pd, a coarser mesh of k-points may change the gradient by up to a quarter, or by 0.04 × 10²¹ V/m² where it is small."]}, "run_times": {"this_property": ["Our DFT code, r²SCAN single point with electric field gradients (6 atoms, 14×14×14 k-mesh, 800 eV cutoff): 23 s on 16 vCPUs (AMD EPYC).", "Our DFT code, r²SCAN single point with electric field gradients (6 atoms, 11×11×11 k-mesh, 800 eV cutoff): 43 s on 4 vCPUs (AMD EPYC).", "Our DFT code, r²SCAN single point (6 atoms, 9×9×9 k-mesh): 12 s on 4 vCPUs (AMD EPYC).", "Together these used 9.8 vCPU-minutes."]}}